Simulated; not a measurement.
{"formula": "Tm2Te3", "space_group": "Fddd", "property": "pair of antisites", "of": {"defect": "Te and Tm on each other's sites", "ends_as": "another defect, in which an exchanged atom lies far from the site that it was given", "charge": 0}, "method": {"name": "r²SCAN+rVV10 supercell, relaxed in a fixed cell", "program": "our DFT code", "known_error": "It wasn't checked against measurement; in our tests larger cells changed it by up to 0.52 eV, and may change it by more where the two atoms aren't neighbours or leave their sites."}, "notes": ["Two nearby atoms of unlike elements, from among Te and Tm, were exchanged in a supercell of 60 atoms that repeats every 12.1 Å, and all atoms were relaxed in the fixed cell.", "Only the neutral defect was calculated, though in a crystal with a gap a charged one may cost less.", "An element's sites are numbered in the order in which the structure lists them.", "The values leave out spin–orbit coupling.", "The remaining notes are on the crystal's structure and ground state.", "Tm is calculated as trivalent, with its 4f electrons held in the core, so their moment and levels are left out. Its PAW file is pslibrary's, regenerated with an added f projector that was set by agreement with VASP.", "Tm's empty 4f level may really lie below the conduction band, and narrow the gap.", "Without spin–orbit coupling, a narrow gap in r²SCAN+rVV10 of a compound of Sb, Te, Hg or Tl can be too wide as well as too narrow.", "With spin–orbit coupling a gap in r²SCAN+rVV10 is usually too narrow, so it needn't be nearer the real one than the gap without.", "The ground state's values with spin–orbit coupling are our DFT code's without it, plus the changes that VASP finds in r²SCAN, since our DFT code can't add it with our PAW files that hold 4f electrons in the core."], "caution": "The crystal's structure or ground state is in some doubt; see the notes after the results.", "structure": {"origin_choice": 2, "cell": {"a": 8.553, "b": 12.073, "c": 25.591}, "sites": [["Tm", "16g", 0.125, 0.125, 0.0422], ["Tm", "16g", 0.125, 0.125, 0.3753], ["Te", "16e", 0.378, 0.125, 0.125], ["Te", "32h", 0.1245, 0.3756, 0.2082]], "relaxed_in": "r²SCAN+rVV10", "starting_structure": "a calculated one from the Materials Project"}, "values": {"energy_to_exchange_two_nearby_atoms_eV": 7.1}, "ground_state": {"method": "r²SCAN+rVV10", "program": "our DFT code", "energy_above_hull_meV_per_atom": 0, "magnetic_order_without_4f_moments": "none"}, "notes_on_the_results": {"notes": ["The cheapest pair that stays exchanged is Te1–Tm2 (5.26 Å), whose exchange takes 7.10 eV.", "The exchanged Tm ends 2.9 Å and the exchanged Te ends 1.5 Å from the site that it was given, so the energy is that of what the swap turns into, and not of a plain pair of antisites. The distances that shorten by 0.4 Å or more, to under 3.6 Å, are 1 Te–Tm from 4.29 to 2.83 Å, 4 Te–Tm from 4.25 to 3.00 Å, 1 Te–Tm from 6.03 to 3.04 Å and 1 Te–Tm from 4.27 to 3.33 Å. In all, 3 Te and 1 Tm move by 0.7 to 2.9 Å.", "The crystal's gap in r²SCAN+rVV10 is 0.81 eV, and the swap leaves 2.0 electrons in it, about 0.6 eV above the valence band. Further filled levels lie up to about 0.2 eV above the valence band.", "A learned potential (PET-OMat) gave DFT its first guess. It also pushed the atoms around this pair to look for other minima, and the lowest that it reached in that way led DFT to the same energy as another starting structure. Te2–Tm1 (3.03 Å), Te1–Tm2 (3.02 Å), Te2–Tm2 (3.01 Å) and Te1–Tm1 (3.03 Å) don't count, since on relaxing one of the two atoms goes back to its own site. But the exchange of Te2–Tm1 (3.03 Å) then leaves another defect, with an atom of Tm 4.3 Å from the nearest Tm site. That takes only about 1.1 eV, on the relaxation's k-points and with no further check, so the crystal may disorder more easily than its swap suggests. Further pairs were relaxed only with that potential, which can't rule out Te2–Tm1 (5.21 Å), Te1–Tm1 (5.24 Å), Te2–Tm1 (5.23 Å) and 3 more.", "The remaining notes are on the crystal's structure and ground state.", "Learned potentials relaxed some other structures of this formula and put them higher, and DFT didn't calculate them, so one may still be lower.", "The ground state's band edges weren't searched for again with spin–orbit coupling, so its gap with that may be too wide."]}, "run_times": {"this_property": ["The learned potential PET-OMat, relaxations of a supercell with an antisite pair, 2 runs (60 atoms): 41 s (4 defect positions) and 72 s (7 defect positions) on 16 vCPUs (AMD EPYC).", "Our DFT code, r²SCAN+rVV10 relaxation in a fixed cell, 7 runs (60 atoms, 9 k-points): from 70 s (5 steps) to 6.7 min (24 steps) on 16 vCPUs (AMD EPYC), summing to 33 min.", "Our DFT code, r²SCAN+rVV10 single point, 14 runs: from 13 s (20 atoms, 81 k-points) to 7.9 min (60 atoms, 9 k-points, spin-polarised) on 16 vCPUs (AMD EPYC), summing to 39 min.", "Our DFT code, r²SCAN+rVV10 single point (20 atoms, 3×3×3 k-mesh): 18 s on 4 vCPUs (AMD EPYC).", "Together these used 20 vCPU-hours.", "Its runs, timed or not, include those on the perfect crystal."]}}